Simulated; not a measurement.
{"formula": "NaBa3TaO6", "space_group": "R-3c", "property": "Seebeck coefficient against doping and temperature", "of": {"carriers": "holes"}, "method": {"name": "Boltzmann equation at a constant relaxation time, on HSE06's bands with spin–orbit coupling, as our own script fitted them to its levels and r²SCAN's", "program": "The DFT code and BoltzTraP2 26.3.1", "known_error": "In our only tests with gaps over 1 eV in r²SCAN, on three oxides and TiCoSb, whose gaps reach 2.2 eV, it fell short of all 14 measured coefficients, typically by a third."}, "notes": ["BoltzTraP2 interpolated the bands from 101 k-points that symmetry leaves distinct, and misses further points near the edges by about 2 meV.", "Each mass is that of one parabolic band with as many holes and the same conductivity or Seebeck coefficient.", "The values without an axis are for grains of all orientations side by side.", "While one sign of carrier conducts, the coefficient depends on how the relaxation time changes with energy, and not on its length. The second set of values has scattering in proportion to the density of states, which in doped crystals missed measurements by more, nearly always falling short, and sometimes had the wrong sign.", "Doping only moves the Fermi level in the static crystal's bands, which is crude at 10²¹ per cm³. Phonon drag and polarons are left out, and whether the crystal can be so doped or so heated isn't calculated.", "The remaining notes are on the crystal's structure and ground state.", "In a wide-gap oxide of Ti, V, Nb, Ta, Mo or W, the gap in r²SCAN is typically 0 to 15% below the measured edge of absorption, by our tests."], "caution": "Some of these results are doubtful; see the notes after them.", "structure": {"cell": {"a": 10.296, "c": 11.936}, "sites": [["Na", "6a", 0, 0, 0.25], ["Ba", "18e", 0.3513, 0, 0.25], ["Ta", "6b", 0, 0, 0], ["O", "36f", 0.0202, 0.1683, 0.4021]], "relaxed_in": "r²SCAN", "starting_structure": "a calculated one from the Materials Project"}, "values": {"net_doping_per_cm3": [1e+18, 1e+19, 1e+20, 1e+21], "seebeck_coefficient_microvolt_per_K": {"300 K": [760, 561, 363, 165], "600 K": [816, 618, 420, 222], "900 K": [856, 658, 460, 262]}, "seebeck_coefficient_with_scattering_by_density_of_states_microvolt_per_K": {"300 K": [727, 528, 330, 132], "600 K": [788, 590, 392, 193], "900 K": [832, 633, 435, 238]}, "seebeck_coefficient_by_axis_microvolt_per_K": {"a": {"300 K": [766, 567, 369, 172], "600 K": [824, 625, 427, 229], "900 K": [864, 666, 468, 270]}, "c": {"300 K": [754, 555, 357, 158], "600 K": [808, 610, 412, 213], "900 K": [847, 648, 450, 252]}}, "conductivity_over_relaxation_time_1e18_per_ohm_m_s": {"300 K": [0.0055, 0.055, 0.54, 4.9], "600 K": [0.0032, 0.032, 0.32, 3.0], "900 K": [0.0022, 0.022, 0.22, 2.1]}, "conductivity_over_relaxation_time_by_axis_1e18_per_ohm_m_s": {"a": {"300 K": [0.0041, 0.041, 0.41, 3.8], "600 K": [0.0026, 0.026, 0.26, 2.4], "900 K": [0.0018, 0.018, 0.18, 1.7]}, "c": {"300 K": [0.0081, 0.081, 0.8, 7.1], "600 K": [0.0046, 0.046, 0.45, 4.1], "900 K": [0.003, 0.03, 0.3, 2.8]}}, "fermi_level_below_the_valence_band_top_eV": {"300 K": [-0.18, -0.12, -0.06, 0.01], "600 K": [-0.41, -0.29, -0.17, -0.05], "900 K": [-0.66, -0.48, -0.3, -0.12]}, "conductivity_mass_in_electron_masses": {"300 K": [5.2, 5.2, 5.2, 5.8], "600 K": [8.7, 8.7, 8.8, 9.5], "900 K": [13, 13, 13, 13]}, "seebeck_mass_in_electron_masses": {"300 K": [7.9, 7.9, 7.8, 7.0], "600 K": [6.1, 6.1, 6.1, 5.8], "900 K": [5.5, 5.5, 5.5, 5.4]}, "highest_power_factor_over_relaxation_time_1e10_W_per_m_K2_s": {"300 K": 14, "600 K": 15, "900 K": 14}, "doping_at_that_power_factor_per_cm3": {"300 K": 8e+20, "600 K": 1e+21, "900 K": 1e+21}, "seebeck_coefficient_at_that_power_factor_microvolt_per_K": {"300 K": 188, "600 K": 222, "900 K": 262}, "gap_of_these_bands_eV": 4.93}, "ground_state": {"method": "r²SCAN", "program": "dft", "energy_above_hull_meV_per_atom": 0, "magnetic_order": "none"}, "notes_on_the_results": {"notes": ["The holes are so heavy that they may hop rather than move in bands, which the calculation assumes.", "The bands are r²SCAN's, corrected by a fit to HSE06's own levels at 36 k-points. Near the edges the fit misses a point that is left out of it by about 2 meV, on average.", "The bands have a gap of 4.93 eV, against a gap of 3.90 eV in r²SCAN with spin–orbit coupling.", "Within 0.3 eV of their top, the valence bands have maxima at the zone-boundary point k = (0.5, 0.5, 0) (one valley), at a point near k = (0, 0, 0.8) (2 valleys, 0.05 eV lower), at the zone-boundary point k = (0.5, 0.5, 0) (3 valleys, 0.14 eV lower), at Γ (one valley, shared by 2 bands, 0.17 eV lower) and further off at other points. Here k is in the reciprocal axes of the conventional cell. Valleys with a barrier of under 15 meV between them count as one.", "The highest power factor is sought among the dopings of 10¹⁷ to 10²¹ per cm³ that give the coefficient the carriers' own sign, and leave the Fermi level within 0.5 eV of the gap. At 600 and 900 K it is still rising at one of those limits."]}, "run_times": {"this_property": ["r²SCAN+SOC single point with band energies, 4 runs (22 atoms, 32 k-points): from 14 s (bands at 6 k-points) to 64 s (bands at 77 k-points) on 16 vCPUs, summing to 3.2 min.", "Gaussian-process model of a hybrid's correction to the bands, 3 runs: 1 to 2 s each on 4 vCPUs (Intel Xeon), summing to 4 s.", "HSE06+SOC single point with band energies, 5 runs (22 atoms, 3×3×3 k-mesh, bands at 6 k-points, light settings): 2.2 to 2.7 min each on 32 vCPUs, summing to 13 min.", "BoltzTraP2, band interpolation and Boltzmann transport (22 atoms, 24 bands, 101 irreducible k-points): 6 s on 4 vCPUs (Intel Xeon).", "BoltzTraP2, band interpolation and search for valleys (22 atoms, 24 bands, 101 irreducible k-points): 3 s on 4 vCPUs (Intel Xeon).", "Together these used 7.5 vCPU-hours."]}}